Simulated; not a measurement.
{"formula": "Cu2WS4", "space_group": "I-42m", "property": "electric field gradients and quadrupole couplings", "method": {"name": "r²SCAN+rVV10", "program": "dft", "known_error": "In our tests on 74 crystals, 83 quadrupole couplings of various elements lay typically 10% from the measured ones, and within 25% four times in five, though small ones can be far off."}, "notes": ["The gradients are for atoms at rest. Vzz is the tensor's principal value of largest size. A coupling is the size of eQVzz/h, for the isotope's tabulated quadrupole moment Q (Stone, IAEA, INDC(NDS)-0833, 2021).", "Spin–orbit coupling is left out, which can move the gradients at and beside W. In our tests it moved some heavy elements' by next to nothing, and Bi's in Bi₂Se₃ by over half.", "We haven't compared a gradient at W with measurement, so the known error doesn't cover it.", "The remaining notes are on the crystal's structure and ground state.", "r²SCAN+rVV10 puts Cu's and Ag's filled d levels too high, so such a compound's gap is typically 0.6 to 1.1 eV too narrow, and can close."], "caution": "Some of these results are doubtful; see the notes after them.", "values": {"sites": {"Cu": {"Vzz_1e21_V_per_m2": 1.6, "asymmetry": 0.98, "isotope": "63Cu", "quadrupole_coupling_size_MHz": 8.5, "highest_NQR_line_MHz": 4.88}, "W": {"Vzz_1e21_V_per_m2": 8.13, "asymmetry": 0.0}, "S": {"Vzz_1e21_V_per_m2": 3.75, "asymmetry": 0.69, "isotope": "33S", "quadrupole_coupling_size_MHz": 6.3, "highest_NQR_line_MHz": 3.39}}}, "structure": {"cell": {"a": 5.393, "c": 10.12}, "sites": [["Cu", "4c", 0, 0.5, 0], ["W", "2a", 0, 0, 0], ["S", "8i", 0.239, 0.239, 0.1274]], "relaxed_in": "r²SCAN+rVV10", "starting_structure": "a measured one from the Crystallography Open Database"}, "ground_state": {"method": "r²SCAN+rVV10", "program": "dft", "energy_above_hull_meV_per_atom": 39, "magnetic_order": "none"}, "notes_on_the_results": {"notes": ["By Löwdin's projections, Cu's d orbitals hold 9.68 electrons, and dxy + dx²−y² − (dxz + dyz)/2 − dz² is −0.02, with z along the axis of Vzz. These counts move charge from anions to cations, so they compare only between sites with like neighbours, and to about 0.03 electron. A positive imbalance makes Vzz more positive, but uneven p orbitals, which aren't counted, often outweigh it.", "Where the asymmetry is near 1, Vzz's sign and axis say little."]}, "run_times": {"this_property": ["r²SCAN+rVV10 single point with electric field gradients (7 atoms, 245 k-points): 8 s on 4 vCPUs (AMD EPYC).", "r²SCAN+rVV10 single point (7 atoms, 245 k-points): 10 s on 4 vCPUs (AMD EPYC).", "Together these used 72 vCPU-seconds."]}}